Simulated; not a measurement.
{"formula": "LaAl3Br12", "space_group": "P3_121", "property": "Bader charges", "method": {"name": "r²SCAN+rVV10, with Bader's analysis of the density", "program": "our DFT code", "known_error": "In our tests on over 100 crystals, our DFT code's and VASP's mean charges of an element differed by 0.01 e in the median, and by about 0.3 e at most, in perchlorates, where our DFT code's match a calculation with all the electrons."}, "notes": ["A Bader charge is not an oxidation state: in a salt it's usually smaller, and in an alloy it also counts how the atoms share the space.", "Our own script averages the atoms' charges, and gives any maximum of the density on a bond between two like atoms of a non-metal or metalloid to those atoms.", "The remaining notes are on the crystal's structure and ground state.", "The gap of a halide in r²SCAN+rVV10 is typically 25 to 35% too narrow, by our tests."], "structure": {"cell": {"a": 10.3, "c": 18.473}, "sites": [["La", "3a", 0.276, 0, "1/3"], ["Al", "3b", 0.8919, 0, "5/6"], ["Al", "6c", 0.3126, 0.6834, 0.6091], ["Br", "6c", 0.0314, 0.7807, 0.0645], ["Br", "6c", 0.0773, 0.876, 0.472], ["Br", "6c", 0.0809, 0.5111, 0.5527], ["Br", "6c", 0.1136, 0.4162, 0.9806], ["Br", "6c", 0.2146, 0.4958, 0.2036], ["Br", "6c", 0.2386, 0.6986, 0.3778]], "relaxed_in": "r²SCAN+rVV10", "starting_structure": "a calculated one from the Materials Project"}, "values": {"mean_charges_e": {"La": 2.02, "Al": 2.36, "Br": -0.76}, "mean_basin_volumes_Å3": {"La": 21.1, "Al": 5.3, "Br": 41.3}}, "ground_state": {"method": "r²SCAN+rVV10", "program": "our DFT code", "energy_above_hull_meV_per_atom": 14, "magnetic_order": "none"}, "notes_on_the_results": {"notes": ["The basins leave out 6% of the cell, where the density is under 0.001 electrons per bohr³."]}, "run_times": {"this_property": ["Our DFT code, r²SCAN+rVV10 single point with Bader charges (48 atoms, 36 k-points): 48 s on 16 vCPUs (AMD EPYC)."]}}